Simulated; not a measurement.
{"formula": "Ba3ScBi3", "space_group": "P2_1/c", "property": "Bader charges", "method": {"name": "r²SCAN+rVV10, with Bader's analysis of the density", "program": "our DFT code", "known_error": "In our tests on over 100 crystals, our DFT code's and VASP's mean charges of an element differed by 0.01 e in the median, and by about 0.3 e at most, in perchlorates, where our DFT code's match a calculation with all the electrons."}, "notes": ["Sites are numbered by element in the order of the structure's list, and are given only where an element's atoms differ by 0.05 e or more.", "A Bader charge is not an oxidation state: in a salt it's usually smaller, and in an alloy it also counts how the atoms share the space.", "Our own script averages the atoms' charges, and gives any maximum of the density on a bond between two like atoms of a non-metal or metalloid to those atoms.", "The values leave out spin–orbit coupling.", "The remaining notes are on the crystal's structure and ground state.", "Without spin–orbit coupling, the gap in r²SCAN+rVV10 of a compound of Pb, Bi or Po can be far wider than the real one, as it is in PbTe and Bi₂Te₃.", "With spin–orbit coupling a gap in r²SCAN+rVV10 is usually too narrow, so it needn't be nearer the real one than the gap without."], "caution": "The crystal's structure or ground state is in some doubt; see the notes after the results.", "values": {"mean_charges_e": {"Ba": 1.3, "Sc": 1.47, "Bi": -1.78}, "charges_of_unlike_sites_e": {"Ba1": 1.33, "Ba2": 1.28, "Ba3": 1.28}, "mean_basin_volumes_Å3": {"Ba": 32.6, "Sc": 14.2, "Bi": 61.3}}, "structure": {"cell": {"a": 9.885, "b": 8.745, "c": 13.877, "beta": 99.38}, "sites": [["Ba", "4e", 0.0954, 0.2365, 0.0834], ["Ba", "4e", 0.2171, 0.7378, 0.2239], ["Ba", "4e", 0.4024, 0.1798, 0.8819], ["Sc", "4e", 0.3231, 0.5803, 0.9624], ["Bi", "4e", 0.1034, 0.0746, 0.3406], ["Bi", "4e", 0.2458, 0.6091, 0.4938], ["Bi", "4e", 0.4373, 0.0807, 0.6401]], "relaxed_in": "r²SCAN+rVV10", "starting_structure": "a guess, made by putting other elements into another crystal's structure, and relaxing or resizing it with learned potentials"}, "ground_state": {"method": "r²SCAN+rVV10", "program": "our DFT code", "energy_above_hull_meV_per_atom": 0, "magnetic_order": "none"}, "notes_on_the_results": {"notes": ["The remaining notes are on the crystal's structure and ground state.", "The ground state's band edges weren't searched for again with spin–orbit coupling, so its gap with that may be too wide."]}, "run_times": {"this_property": ["Our DFT code, r²SCAN+rVV10 single point with Bader charges (28 atoms, 36 k-points): 41 s on 16 vCPUs (AMD EPYC)."]}}